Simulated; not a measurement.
{"formula": "EuSbO4", "space_group": "P2_1/c", "property": "orbital make-up of the electronic states", "method": {"name": "r²SCAN, with Löwdin's projections of the states", "program": "our DFT code", "known_error": "In our tests on 61 crystals, our DFT code and VASP agreed within 0.05 eV on a centre and 1 point on a share nine times in ten, but another choice of orbitals often changes a share by 10 to 60% of itself, and typically moves a centre by 0.1 eV, or by 0.3 for an early metal's d and 0.7 for a metal's p."}, "notes": ["Our DFT code projects the states on free atoms' orbitals, made orthogonal by Löwdin's method, and our own script averages over energy, so counts and shares are approximate.", "A shell's centre is the mean energy of the middle 80% of its filled states, over all its element's atoms, and its marks are the means around their 10% and 90% points. Its count includes its share of the bonds, so a formally empty shell has one too.", "What a shell has below the lowest energy that is counted, as in the 2s bands of N, O and F, is left out, so its count can be short.", "Energies are from the valence-band top, and states are counted down to −12 eV, or −17 for Sb 5s. A shell may have gaps between its marks, so its centre is a mean and needn't be a level. Weight in a distant band can pull a mark far out, and the centre too.", "The shares of the highest filled and the lowest empty state are means over any states that are degenerate with them. Those within 0.3 eV can differ, since a flatter band nearby can outweigh that state.", "The rest of the states lies in shells that aren't named, such as most elements' outer s, or in no orbital, as between the atoms. Most metals' empty p shells aren't projected on, so their neighbours' counts and shares take in part of that weight.", "The d shell of Eu is wide enough to take in part of the neighbours' states, so its weight in the filled states can be too high.", "These states are calculated without spin–orbit coupling, which would split Eu 4f and Sb 5p.", "The remaining notes are on the crystal's structure and ground state.", "r²SCAN puts Eu's filled 4f levels too high, which narrows the gap of a compound of divalent Eu or closes it, and its volume can be 5% too small. It also binds trivalent Eu too weakly, by about 0.6 eV for each Eu atom beyond its usual error, in our test against measurement.", "Beside the open 4f shell of trivalent Ce, Eu or Yb, the gap in r²SCAN usually opens at the 4f levels, and was 4 to 8 times too narrow in our tests on five oxides.", "r²SCAN can choose the wrong magnetic order, or give one to a crystal that really has none."], "caution": "The crystal's structure or ground state is in some doubt; see the notes after the results.", "structure": {"cell": {"a": 7.652, "b": 5.416, "c": 7.578, "beta": 99.72}, "sites": [["Eu", "4e", 0.1444, 0.228, 0.3958], ["Sb", "4e", 0.3371, 0.7316, 0.1959], ["O", "4e", 0.12, 0.519, 0.1708], ["O", "4e", 0.1683, 0.5006, 0.6274], ["O", "4e", 0.331, 0.6334, 0.9418], ["O", "4e", 0.4393, 0.0878, 0.8036]], "relaxed_in": "r²SCAN", "starting_structure": "a calculated one from the Materials Project"}, "values": {"filled_shells": {"Eu 5d": {"electrons_per_atom": 1.1, "centre_eV": -3.0, "lower_mark_eV": -5.2, "upper_mark_eV": -1.5}, "Eu 4f": {"electrons_per_atom": 6.2, "centre_eV": -0.94, "lower_mark_eV": -1.8, "upper_mark_eV": -0.3}, "Sb 5s": {"electrons_per_atom": 0.7, "centre_eV": -8.42, "lower_mark_eV": -10.1, "upper_mark_eV": -5.1}, "Sb 5p": {"electrons_per_atom": 1.1, "centre_eV": -5.04, "lower_mark_eV": -7.1, "upper_mark_eV": -3.2}, "O 2p": {"electrons_per_atom": 5.0, "centre_eV": -2.63, "lower_mark_eV": -5.7, "upper_mark_eV": -1.1}}, "shares_within_0.3_eV_of_the_valence_band_top_percent": {"Eu 4f": 68, "O 2p": 29, "Eu 5d": 1, "the rest": 2}, "shares_within_0.3_eV_of_the_conduction_band_bottom_percent": {"Eu 4f": 84, "O 2p": 13, "Eu 5d": 1, "the rest": 2}, "shares_of_the_highest_filled_state_percent": {"Eu 4f": 60, "O 2p": 38, "the rest": 2}, "shares_of_the_lowest_empty_state_percent": {"Eu 4f": 92, "O 2p": 5, "the rest": 2}, "other_spins_edge_below_the_valence_band_top_eV": 0.77, "other_spins_edge_above_the_conduction_band_bottom_eV": 1.99, "top_and_bottom_have_opposite_spins": false}, "ground_state": {"method": "r²SCAN", "program": "our DFT code", "energy_above_hull_meV_per_atom": 0, "magnetic_order": "ferromagnetic", "kind_of_order_is_decided_in_this_method": false}, "notes_on_the_results": {"notes": ["The remaining notes are on the crystal's structure and ground state.", "Its Eu has a moment of about 6 μB, which marks it as trivalent, or nearly so. The real trivalent ion has no moment in its ground state, since its orbital moment, which is left out here, cancels its spin. r²SCAN also puts its one empty majority-spin 4f level at or just above the Fermi level, which closes any real gap or makes it far too narrow.", "The magnetic order is undecided, since the lowest states are too close to rank with confidence."]}, "run_times": {"this_property": ["Our DFT code, r²SCAN single point with density of states (24 atoms, 96 k-points, 640-point k-mesh for the density of states, spin-polarised): 2.7 min on 16 vCPUs (AMD EPYC)."]}}